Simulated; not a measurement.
{"formula": "LiMn(AsO4)(CO3)", "space_group": "P2_1", "property": "orbital make-up of the electronic states", "method": {"name": "r²SCAN+U (U = 1.7 eV on Mn), with Löwdin's projections of the states", "program": "our DFT code", "known_error": "In our tests on eleven compounds of Cr to Ni, VASP's U, which acts on other orbitals than our DFT code's, gave the d states 1 to 9 points more of the valence edge, in one made the lowest empty state another band's, and moved the d states' centre up by up to 0.4 eV and the anion's p down by up to 0.6 in the five where those were compared, while another choice of orbitals often changes a share by 10 to 60% of itself."}, "notes": ["Our DFT code projects the states on free atoms' orbitals, made orthogonal by Löwdin's method, and our own script averages over energy, so counts and shares are approximate.", "A shell's centre is the mean energy of the middle 80% of its filled states, over all its element's atoms, and its marks are the means around their 10% and 90% points. Its count includes its share of the bonds, so a formally empty shell has one too.", "What a shell has below the lowest energy that is counted, as in the 2s bands of N, O and F, is left out, so its count can be short.", "Energies are from the valence-band top, and states are counted down to −12 eV, or −17 for As 4s. A shell may have gaps between its marks, so its centre is a mean and needn't be a level. Weight in a distant band can pull a mark far out, and the centre too.", "The U lowers the filled states of the shell that it acts on and raises the empty ones, so these figures depend on its size.", "The shares of the highest filled and the lowest empty state are means over any states that are degenerate with them. Those within 0.3 eV can differ, since a flatter band nearby can outweigh that state.", "The rest of the states lies in shells that aren't named, such as most elements' outer s, or in no orbital, as between the atoms. Most metals' empty p shells aren't projected on, so their neighbours' counts and shares take in part of that weight.", "The remaining notes are on the crystal's structure and ground state.", "In our tests on oxides, the gap in r²SCAN with a U missed measured ones by 0.5 eV on average, and was about as often too wide as too narrow.", "r²SCAN+U can choose the wrong magnetic order, or give one to a crystal that really has none."], "caution": "The crystal's structure or ground state is in some doubt; see the notes after the results.", "values": {"filled_shells": {"Mn 3d": {"electrons_per_atom": 4.8, "centre_eV": -3.69, "lower_mark_eV": -6.1, "upper_mark_eV": -1.0}, "C 2p": {"electrons_per_atom": 1.4, "centre_eV": -5.38, "lower_mark_eV": -6.4, "upper_mark_eV": -3.6}, "As 4s": {"electrons_per_atom": 0.5, "centre_eV": -8.76, "lower_mark_eV": -9.1, "upper_mark_eV": -6.2}, "As 4p": {"electrons_per_atom": 1.1, "centre_eV": -4.77, "lower_mark_eV": -6.0, "upper_mark_eV": -2.0}, "O 2p": {"electrons_per_atom": 4.9, "centre_eV": -2.6, "lower_mark_eV": -6.5, "upper_mark_eV": -0.4}}, "shares_within_0.3_eV_of_the_valence_band_top_percent": {"O 2p": 95, "Mn 3d": 3, "the rest": 1}, "shares_within_0.3_eV_of_the_conduction_band_bottom_percent": {"Mn 3d": 53, "O 2p": 33, "As 4p": 2, "As 4s": 2, "the rest": 9}, "shares_of_the_highest_filled_state_percent": {"O 2p": 97, "Mn 3d": 2, "the rest": 1}, "shares_of_the_lowest_empty_state_percent": {"Mn 3d": 55, "O 2p": 29, "As 4p": 3, "As 4s": 3, "the rest": 10}}, "structure": {"cell": {"a": 5.192, "b": 6.316, "c": 8.543, "beta": 93.55}, "sites": [["Li", "2a", 0.2282, 0, 0.3093], ["Mn", "2a", 0.2084, 0.6936, 0.8287], ["C", "2a", 0.2807, 0.7102, 0.5588], ["As", "2a", 0.2783, 0.1898, 0.9292], ["O", "2a", 0.0528, 0.6926, 0.617], ["O", "2a", 0.1327, 0.1804, 0.1], ["O", "2a", 0.1885, 0.3954, 0.8137], ["O", "2a", 0.1972, 0.987, 0.8102], ["O", "2a", 0.3204, 0.7488, 0.4228], ["O", "2a", 0.3992, 0.6983, 0.0235], ["O", "2a", 0.4623, 0.6897, 0.6735]], "relaxed_in": "r²SCAN+U (U = 1.7 eV on Mn)", "starting_structure": "a calculated one from the Alexandria database"}, "ground_state": {"method": "r²SCAN+U", "program": "our DFT code", "energy_above_hull_meV_per_atom": 50, "magnetic_order": "antiferromagnetic"}, "notes_on_the_results": {"notes": ["The remaining notes are on the crystal's structure and ground state.", "In rougher runs, whose k-points may differ, another magnetic order lies only 0.2 meV per Mn above the one that is given, and has a gap in r²SCAN+U that is about 0.3 eV wider."]}, "run_times": {"this_property": ["Our DFT code, r²SCAN+U single point with density of states (22 atoms, 60 k-points, 693-point k-mesh for the density of states, spin-polarised): 6.7 min on 16 vCPUs (Intel Xeon)."]}}